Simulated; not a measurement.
{"formula": "Li2GeO3", "space_group": "Cmc2_1", "property": "the optical frequencies, with the atoms that move in each", "method": {"name": "lattice dynamics at Γ, starting from the crystal as relaxed in vdW-DF3-opt2", "program": "VASP 6.6.1", "run_in": "vdW-DF3-opt2", "as_run": ["VASP calculated the vibrations at Γ from displacements in vdW-DF3-opt2, for the relaxed crystal."], "in_general": "The harmonic frequencies at the zone centre of the primitive cell are calculated in the ground state's own method and magnetic order, for a metal or an insulator. They leave out the longitudinal shift, anharmonicity and the rest of the zone, so they can't show that a crystal is stable. Against 15 or more crystals' measurements, r²SCAN's and HSE06's highest frequency was typically 2 or 3% off, more if soft. Our DFT code gives the force constants, or VASP the forces on displaced atoms, from which our own scripts take them. The scripts impose the crystal's symmetry and the acoustic sum rule, and find the modes."}, "notes": ["VASP calculated the vibrations at Γ from displacements in vdW-DF3-opt2, for the relaxed crystal."], "structure": {"cell": {"a": 9.605, "b": 5.461, "c": 4.882}, "sites": [["Li", "8b", 0.1749, 0.1588, 0], ["Ge", "4a", 0, 0.3203, 0.4911], ["O", "4a", 0, 0.3623, 0.8644], ["O", "8b", 0.1543, 0.1807, 0.3962]], "relaxed_in": "vdW-DF3-opt2", "starting_structure": "a measured one from the Crystallography Open Database"}, "values": {"lowest_optical_vibration_at_Γ_in_cm⁻¹": 149, "highest_vibration_at_Γ_without_the_longitudinal_shift_in_cm⁻¹": 782}, "notes_on_the_results": {"notes": ["Optical vibrations at Γ in cm⁻¹, each with the element that has the largest share of its kinetic energy: 149 (62% Ge), 165 (53% Ge), 243 (90% O), 244 (73% Ge), 253 (88% O), 257 (41% O), 277 (55% O), 286 (64% O), 294 (77% O), 313 (64% O), 345 (68% Li), 365 (68% Li), 371 (61% Li), 373 (55% Li), 383 (60% O), 389 (62% O), 389 (62% O), 437 (73% Li), 454 (77% Li), 460 (83% Li), 474 (79% O), 490 (82% Li), 498 (92% Li), 500 (92% Li), 501 (74% Li), 503 (81% Li), 540 (80% O), 637 (94% O), 677 (89% O), 761 (96% O), 779 (91% O), 782 (79% O), 782 (79% O). In a polar crystal these are the transverse frequencies.", "Each element's frequency in cm⁻¹, if one of its atoms moved in every primitive cell, all in step, with the other atoms held, as a root mean square over sites and directions: Li 422, Ge 348 and O 494. The root mean square of all the frequencies at Γ, with the three acoustic ones as zero, is 449 cm⁻¹."]}, "run_times": {"this_calculation": ["VASP, vdW-DF3-opt2 forces in one displaced cell for Γ phonons, 20 runs (12 atoms, 96 k-points): 1.7 to 5.7 min each on 16 vCPUs, summing to 53 min."]}}